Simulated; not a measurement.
{"material": "amorphous Sb₅₄Se₄₆", "family": "infrared chalcogenide glasses", "design": {"base": "Se", "second": "Sb", "second_percent": 54, "third": null, "third_percent": 0, "fourth": null, "fourth_percent": 0}, "nominal_atomic_percent": {"Sb": 54.0, "Se": 46.0}, "method": "One cell of this glass, which learned potentials quenched from the melt and DFT then relaxed. One cell's values scatter about the glass's. The melts were cooled under a load, which was chosen to bring six trial glasses near their measured densities. So fast a quench leaves more disorder than a real glass has, and the composition may really crystallise or unmix. VASP then calculated the cells in r²SCAN+rVV10 at one k-point, without spin. A cell counts as relaxed if no force is over 0.15 eV/Å. A learned potential proposes how the ions follow a strain or a field, and directions in which it slides are pinned. That can leave one cell's modulus a fifth too high. The moduli are Voigt's averages, an upper bound. Neighbours are counted within 0.4 Å of the sum of their covalent radii but not across four-membered rings, and their means are over the atoms. The mean bond length averages each kind of bond's median. The formation energy is from the elements' crystals and molecules, whose runs had their own cutoff and k-meshes, with no correction. The electrons' responses are plain r²SCAN's. The spectrum is of independent electrons on a finer mesh, with the empty bands raised by HSE06's shift. Tauc's line is fitted where α is 100,000 to 400,000 per cm. The index is at 1550 nm, from that spectrum alone. The index leaves out the defects' absorption, below the Tauc gap or under 0.25 eV in r²SCAN. A nearly gapless cell's index can be a fifth from the others'.", "check_against_measurements": {"summary": "Against measurements on chalcogenide films and glasses, this method's mean error, and its root-mean-square error in a change, were: density 3% low and 4% (32 cases, and 1 with no value); Young's modulus 14% low and 20% (32 cases); index 7% high and 11% (18 cases); dielectric constant κ 4% high and 24% (8 cases, and 2 with no value); Tauc gap 22% low and 29% (27 cases). Over amorphous materials of all sorts, they were 1% high and 2% for 50 bond lengths, and 1% high and 13% for 53 coordination numbers. Between like materials the Tauc gap did no better than predicting no change. There were too few cases to judge dielectric constant κ. No formation energy or thermal conductivity was compared.", "properties": {"density": {"bar": "met", "least_change_taken_as_resolved": "10%"}, "Young's modulus": {"bar": "missed, with an error in a change of 20%, against a bar of 13% and 44% for predicting no change", "least_change_taken_as_resolved": "22%"}, "refractive index": {"bar": "missed, with an error in a change of 11%, against a bar of 3.5% and 22% for predicting no change", "least_change_taken_as_resolved": "13%"}, "mean bond length": {"bar": "missed, with an error in a change of 2.7% among films, against a bar of 2% and 22% for predicting no change", "least_change_taken_as_resolved": "4%"}, "mean coordination number": {"bar": "missed, with an error in a change of 13% (15% among films), against a bar of 10% and 69% for predicting no change", "least_change_taken_as_resolved": "17%"}}, "failed": {"Tauc gap, between like materials": "an error in a change of 29%, against a bar of 9% and 24% for predicting no change"}}, "atoms_in_the_cell": {"Sb": 54, "Se": 46}, "density_g_per_cm3": 5.573, "youngs_modulus_gpa": 25.638, "mean_coordination": 2.9, "mean_bond_length_angstrom": 2.745, "formation_energy_ev_per_atom": -0.095, "refractive_index": 4.604, "tauc_gap_ev": 0.623, "bulk_modulus_gpa": 22.342, "shear_modulus_gpa": 9.795, "hse06_gap_between_levels_at_gamma_ev": 0.814, "failures": ["It gave no response to a field. The electrons didn't reach self-consistency."], "structure_from_the_learned_potential": {"cubic_cell_side_angstrom": 14.358, "positions_angstrom": {"Sb": [[9.738, 10.552, 11.31], [9.521, 6.823, 0.791], [6.853, 3.707, 13.933], [3.274, 11.675, 2.019], [7.623, 11.77, 3.715], [11.521, 13.849, 8.353], [5.999, 13.317, 7.59], [9.63, 4.453, 13.44], [13.034, 1.987, 13.536], [5.664, 1.148, 9.454], [1.033, 1.622, 11.757], [2.268, 13.435, 14.355], [11.879, 5.924, 2.304], [6.626, 3.192, 7.003], [4.197, 4.095, 2.671], [0.252, 8.842, 7.012], [6.123, 0.569, 1.477], [1.92, 7.425, 3.638], [12.094, 8.446, 3.701], [3.433, 1.601, 1.208], [13.506, 2.059, 5.949], [5.705, 13.995, 4.176], [7.694, 0.639, 5.944], [12.918, 11.372, 9.037], [5.519, 11.497, 10.625], [7.025, 8.45, 9.629], [6.53, 8.932, 1.891], [10.112, 1.746, 3.432], [4.482, 13.973, 11.685], [2.49, 10.143, 5.663], [1.163, 6.35, 12.07], [6.31, 6.622, 11.814], [4.662, 5.488, 7.414], [10.889, 10.829, 0.625], [5.051, 10.088, 13.099], [0.255, 5.149, 0.819], [3.145, 13.76, 6.295], [0.471, 3.035, 9.304], [7.443, 6.953, 5.042], [1.961, 13.674, 10.265], [10.583, 5.45, 6.588], [8.017, 11.232, 7.761], [3.867, 2.574, 5.175], [7.253, 0.991, 12.994], [13.712, 10.051, 12.842], [3.262, 9.839, 9.851], [11.906, 7.413, 10.344], [0.407, 12.08, 4.956], [0.13, 13.9, 1.89], [11.966, 3.299, 9.834], [8.107, 4.112, 9.46], [3.55, 2.636, 12.857], [9.907, 0.264, 14.047], [2.513, 9.415, 0.32]], "Se": [[2.503, 4.306, 6.578], [14.233, 8.689, 10.657], [0.172, 2.568, 1.205], [12.869, 13.79, 14.249], [7.295, 6.348, 2.282], [2.206, 11.669, 7.837], [7.093, 2.955, 2.108], [13.252, 5.103, 12.584], [4.872, 6.382, 4.981], [1.796, 5.272, 9.827], [11.248, 8.684, 13.447], [10.977, 9.531, 8.895], [9.019, 6.097, 11.397], [14.124, 11.384, 2.522], [14.011, 0.104, 7.592], [11.718, 4.377, 4.382], [5.693, 4.368, 10.349], [3.022, 1.078, 8.278], [10.396, 7.948, 5.577], [2.773, 4.951, 13.79], [5.711, 11.779, 1.026], [6.169, 9.78, 4.563], [9.672, 9.611, 2.514], [9.378, 12.131, 5.736], [12.745, 6.072, 8.323], [11.186, 2.641, 7.385], [8.249, 1.544, 10.527], [12.216, 0.442, 4.344], [10.803, 2.654, 1.056], [11.895, 0.705, 10.651], [3.838, 7.943, 11.712], [1.537, 11.669, 12.279], [9.021, 12.591, 9.781], [12.884, 10.676, 6.16], [1.765, 1.165, 4.495], [1.608, 4.834, 3.228], [0.452, 8.178, 1.644], [4.174, 7.719, 1.449], [9.485, 13.859, 2.141], [12.097, 11.812, 11.651], [8.917, 11.973, 13.641], [4.912, 8.822, 8.096], [14.116, 7.033, 5.206], [7.3, 8.859, 13.405], [7.889, 6.696, 7.931], [8.14, 4.347, 5.196]]}}, "structure_relaxed_by_dft": {"cubic_cell_side_angstrom": 14.488, "positions_angstrom": {"Sb": [[9.857, 10.682, 11.338], [9.531, 6.913, 0.833], [7.041, 3.738, 13.931], [3.421, 11.739, 2.064], [7.706, 11.936, 3.664], [11.636, 14.096, 8.289], [6.166, 13.56, 7.78], [9.784, 4.595, 13.535], [13.169, 1.897, 13.578], [5.656, 1.322, 9.63], [1.081, 1.651, 11.838], [2.35, 13.457, 0.065], [11.907, 6.11, 2.328], [6.696, 3.208, 7.049], [4.148, 4.061, 2.782], [0.268, 8.743, 7.083], [6.28, 0.731, 1.459], [1.834, 7.36, 3.583], [12.038, 8.601, 3.821], [3.53, 1.643, 1.158], [13.839, 2.025, 5.769], [5.801, 14.247, 4.131], [7.81, 0.685, 5.955], [13.072, 11.632, 9.124], [5.519, 11.358, 10.748], [6.967, 8.777, 9.855], [6.569, 8.964, 2.05], [10.27, 1.818, 3.352], [4.502, 14.344, 11.867], [2.56, 9.969, 5.714], [1.193, 6.418, 12.167], [6.451, 6.819, 11.979], [4.617, 5.396, 7.535], [10.936, 11.01, 0.709], [5.234, 10.29, 13.382], [0.193, 5.067, 0.734], [3.465, 13.614, 6.519], [0.523, 3.088, 9.392], [7.456, 7.021, 5.394], [1.99, 13.765, 10.431], [10.575, 5.411, 6.603], [8.05, 11.266, 7.721], [3.703, 2.463, 5.236], [7.403, 0.974, 13.046], [13.712, 10.291, 12.95], [3.244, 9.695, 10.153], [11.954, 7.635, 10.37], [0.557, 12.007, 5.002], [0.16, 13.927, 1.938], [12.088, 3.407, 9.852], [8.194, 4.226, 9.488], [3.673, 2.608, 12.899], [10.055, 0.231, 14.096], [2.669, 9.398, 0.353]], "Se": [[2.437, 4.267, 6.636], [14.244, 8.95, 10.774], [0.239, 2.47, 1.058], [13.068, 13.853, 14.372], [7.448, 6.507, 2.476], [2.422, 11.577, 7.836], [7.279, 3.099, 1.99], [13.454, 5.019, 12.718], [4.885, 6.446, 5.165], [1.832, 5.277, 9.918], [11.409, 8.87, 13.722], [11.073, 9.785, 8.921], [9.104, 6.226, 11.505], [14.103, 11.451, 2.636], [14.115, 0.111, 7.57], [11.717, 4.472, 4.325], [5.824, 4.462, 10.49], [2.924, 0.917, 8.276], [10.433, 8.031, 5.728], [2.578, 5.182, 14.042], [5.775, 12.047, 0.92], [6.198, 9.985, 4.585], [9.691, 9.746, 2.601], [9.39, 12.315, 5.733], [12.756, 6.145, 8.436], [11.331, 2.754, 7.425], [8.213, 1.48, 10.542], [12.363, 0.481, 4.259], [10.977, 2.675, 0.976], [11.872, 0.795, 10.612], [3.785, 7.928, 12.049], [1.709, 11.751, 12.484], [8.927, 12.619, 9.805], [13.144, 10.712, 6.316], [1.582, 1.206, 4.344], [1.594, 4.747, 3.236], [0.488, 8.169, 1.55], [4.276, 7.687, 1.536], [9.596, 14.031, 2.098], [12.144, 12.07, 11.693], [8.999, 12.103, 13.735], [4.841, 8.626, 8.323], [14.179, 7.043, 5.201], [7.444, 8.969, 13.588], [7.942, 6.666, 8.088], [8.128, 4.417, 5.187]]}}, "run_times": ["melt and quench on a learned NEP in LAMMPS, and an anneal on PET-MAD-S 1.6, 6 runs (100 atoms): 1,095 to 1,286 s each on 4 vCPUs (AMD EPYC).", "r²SCAN+rVV10 relaxation in VASP, 6 runs (100 atoms): 330 to 2,841 s each on 16 vCPUs (AMD EPYC, Intel Xeon).", "r²SCAN response to a field in VASP, with no result, 2 runs: 4,171 to 6,886 s each on 16 vCPUs (AMD EPYC, Intel Xeon).", "r²SCAN+rVV10 elastic constants in VASP, 6 runs (100 atoms): 810 to 1,522 s each on 16 vCPUs (AMD EPYC, Intel Xeon).", "HSE06 levels in VASP, 4 runs (100 atoms): 167 to 272 s each on 16 vCPUs (AMD EPYC, Intel Xeon).", "r²SCAN optical spectrum in VASP, 4 runs (100 atoms): 424 to 766 s each on 16 vCPUs (AMD EPYC, Intel Xeon).", "r²SCAN response to a field in VASP, 2 runs (100 atoms): 2,387 to 7,623 s each on 16 vCPUs (AMD EPYC, Intel Xeon).", "r²SCAN+rVV10 force constants in VASP, 2 runs (100 atoms): 392 to 606 s each on 16 vCPUs (AMD EPYC)."]}